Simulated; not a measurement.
{"formula": "Ag14ZnAl", "space_group": "Amm2", "property": "electric field gradients and quadrupole couplings", "method": {"name": "r²SCAN", "program": "dft", "known_error": "In our tests on 74 crystals, 83 quadrupole couplings of various elements lay typically 10% from the measured ones, and within 25% four times in five, though small ones can be far off."}, "caution": "Some of these results are doubtful; see the notes after them.", "values": {"sites": null}, "structure": {"cell": {"a": 9.418, "b": 5.837, "c": 9.871}, "sites": [["Ag", "2a", 0, 0, 0], ["Ag", "2a", 0, 0, 0.5004], ["Ag", "4c", 0.2494, 0, 0.1715], ["Ag", "4c", 0.2504, 0, 0.6718], ["Ag", "4d", 0, 0.2497, 0.7521], ["Ag", "4e", 0.5, 0.2499, 0.0971], ["Ag", "8f", 0.2583, 0.2501, 0.9194], ["Zn", "2b", 0.5, 0, 0.3453], ["Al", "2b", 0.5, 0, 0.8446]], "relaxed_in": "r²SCAN", "starting_structure": "a calculated one from the Alexandria database"}, "ground_state": {"method": "r²SCAN", "program": "dft", "energy_above_hull_meV_per_atom": 21, "magnetic_order": "none"}, "notes_on_the_results": {"notes": ["The gradients are for atoms at rest. Vzz is the tensor's principal value of largest size, in 10²¹ V/m², and η its asymmetry. C_Q is the size of eQVzz/h, for ²⁷Al, which has spin 5/2 and Q = +146.6 mb (Stone, IAEA, INDC(NDS)-0833, 2021). A site's number counts its element's sites in the structure's order. None is given as a value, since a gradient at Al didn't settle.", "The gradient at Al didn't settle, since its Vzz of about −0.29 changes by 0.13 on a coarser mesh of k-points.", "Vzz at other sites: Ag1 +0.51, Ag2 +0.26, Ag3 +0.29, Ag4 −0.33, Ag5 −0.46 (with η = 0.93, so of unsure sign), Ag6 +1.96, Ag7 +1.25, Zn +0.60. Vzz at Ag1, Ag2, Ag3, Ag4, Ag5, Ag7 and Zn is unsure, since it changes much with the k-points.", "At another element's site that isn't called unsure, a coarser mesh of k-points may change the gradient by up to a quarter, or by 0.04 × 10²¹ V/m² where it is small."]}, "run_times": {"this_property": ["r²SCAN single point with electric field gradients, 2 runs (16 atoms): 46 s (384 k-points) and 75 s (847 k-points) on 16 vCPUs (Intel Xeon)."]}}